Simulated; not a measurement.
{"formula": "Tl3MnCl7", "space_group": "P4/mbm", "property": "relaxed structure and formation energy", "method": {"name": "r²SCAN+U+rVV10 (U = 1.7 eV on Mn)", "program": "our DFT code", "known_error": "On oxides and halides with a U in our tests, it missed measured formation enthalpies by 0.03 eV per atom and volumes by 2% on average. Its competing phases and elements may have used any of our builds. Put on one zero, their energies agreed within 0.13 meV per atom in nine of ten, but about one magnetic run in fifty ended in another state."}, "notes": ["A learned potential took the relaxation's first steps, and DFT finished it. No distortion of lower symmetry was looked for, except any that an order of spins or orbitals brings, so the crystal may be unstable against one.", "The values with spin–orbit coupling rest on a further run, with no atom moved and the spins started along c. All the others leave it out. In our tests on six compounds, our DFT code and VASP differed by 0.01 eV per atom on average in the coupling's effect on the formation energy.", "The hull is built from a list of measured and predicted phases of these elements, in the same method. Most of those were relaxed by a learned potential and then loosely by DFT, which in a few left the potential's cell as it was.", "The energies of the metals with a U, and of O₂, F₂ and Cl₂, each have a shift that is fitted to measured formation enthalpies.", "A label such as Tl1 counts that element's sites, in the structure's order.", "The formation energy is relative to hcp Tl, Mn's fitted energy and Cl₂'s fitted energy.", "Our list of phases has no other structure of this formula, so none was compared.", "In our tests on five chlorides and bromides, the gap in r²SCAN with a U was up to 1.5 eV too narrow.", "r²SCAN+U+rVV10 can choose the wrong magnetic order, or give one to a crystal that really has none."], "values": {"formation_energy_eV_per_atom": -1.104, "energy_above_hull_meV_per_atom": 103, "band_gap_eV": 0.67, "gap_is_direct": false, "least_direct_gap_eV": 0.69, "density_g_per_cm3": 5.21, "volume_Å3_per_atom": 26.57, "magnetic_order": "ferromagnetic", "kind_of_order_is_decided_in_this_method": true, "net_moment_μB_per_formula_unit": 3.0, "formation_energy_with_spin_orbit_eV_per_atom": -1.052, "band_gap_with_spin_orbit_eV": 0.67, "dimensions_of_bonding": 3, "is_polar": false, "nearest_neighbours_Å": {"Mn–Cl": 2.27, "Tl–Cl": 3.18}, "neighbours": {"Tl1": "6 Cl (2 at 3.34 and 4 at 3.47 Å) [TlCl₆ octahedron; 8 more Cl at 4.07 Å]", "Tl2": "10 Cl at 3.18 to 3.45 Å", "Mn": "6 Cl (2 at 2.27 and 4 at 2.29 Å) [MnCl₆ octahedron]", "Cl1": "6 Tl (2 at 3.34 and 4 at 3.45 Å)", "Cl2": "1 Mn at 2.27 Å and 4 Tl (2 at 3.34 and 2 at 3.47 Å)", "Cl3": "1 Mn at 2.29 Å and 3 Tl (1 at 3.18 and 2 at 3.29 Å)"}, "lowest_mixture_of_other_formulas": [{"formula": "TlMnCl3", "space_group": "Pnma", "share_of_atoms": 0.455, "formation_energy_eV_per_atom": -1.48, "structure_is_from": "the Materials Project"}, {"formula": "Tl2Cl3", "space_group": "Pnma", "share_of_atoms": 0.303, "formation_energy_eV_per_atom": -1.08, "structure_is_from": "the Materials Project"}, {"formula": "TlCl3", "space_group": "C2/m", "share_of_atoms": 0.242, "formation_energy_eV_per_atom": -0.855, "structure_is_from": "the Materials Project"}], "energy_above_that_mixture_meV_per_atom": 103}, "structure": {"cell": {"a": 9.353, "c": 6.682}, "sites": [["Tl", "2a", 0, 0, 0], ["Tl", "4h", 0.176, 0.676, 0.5], ["Mn", "2d", 0, 0.5, 0], ["Cl", "2b", 0, 0, 0.5], ["Cl", "4g", 0.1714, 0.6714, 0], ["Cl", "8k", 0.3798, 0.8798, 0.2464]], "relaxed_in": "r²SCAN+U+rVV10 (U = 1.7 eV on Mn)", "before_relaxation": {"source": "a calculated one from the Alexandria database", "space_group": "P4/mbm", "cell": {"a": 9.653, "c": 6.781}, "sites": [["Tl", "2a", 0, 0, 0], ["Tl", "4h", 0.1742, 0.6742, 0.5], ["Mn", "2d", 0, 0.5, 0], ["Cl", "2b", 0, 0, 0.5], ["Cl", "4g", 0.167, 0.667, 0], ["Cl", "8k", 0.3832, 0.8832, 0.2407]]}}, "notes_on_the_results": {"notes": ["Through its 6 Cl, Tl1 shares edges with 8 Tl, and corners with 6 Tl (Tl–Cl–Tl 145 to 180°) and 4 Mn. Through its 10 Cl, Tl2 shares faces with 5 Tl and 2 Mn, edges with 4 Tl, and corners with 4 Tl and 2 Mn. Through its 6 Cl, Mn shares faces with 4 Tl, and corners with 8 Tl.", "Occupations of the d shells' natural orbitals, out of 1 for each spin, with U = 1.7 eV on Mn: Mn, majority 1.00 × 3, 0.66, 0.65 and minority 0.32, 0.31, 0.10 × 2, 0.09.", "The band gap is indirect, from Z to A. Both edges of the gap belong to the majority spin. The least direct gap within one spin lies at A."]}, "run_times": {"relaxation_and_ground_state": ["The learned potential PET-OMat, first guess at the structure, which DFT may not use (22 atoms): 10 s on 4 vCPUs (Intel Xeon).", "Our DFT code, r²SCAN+U+rVV10 single point, 2 runs (22 atoms, spin-polarised): 40 s (24 k-points, light settings) and 51 s (16 k-points) on 4 vCPUs (Intel Xeon).", "Our DFT code, r²SCAN+U+rVV10 single point, 9 runs (spin-polarised): from 10 s (22 atoms, 24 k-points, light settings) to 37 s (44 atoms, 16 k-points, light settings) on 16 vCPUs (Intel Xeon), summing to 3.3 min.", "Our DFT code, r²SCAN+U+rVV10 relaxation, 4 runs (spin-polarised): from 20 s (22 atoms, 72 k-points, 2 steps) to 2.5 min (22 atoms, 45 k-points, 6 steps) on 16 vCPUs (Intel Xeon), summing to 5.5 min.", "Our DFT code, r²SCAN+U+rVV10 single point with band energies, 3 runs (22 atoms, spin-polarised): from 24 s (24 k-points, bands at 12 k-points) to 51 s (72 k-points, bands at 49 k-points) on 16 vCPUs (Intel Xeon), summing to 1.8 min.", "Our DFT code, r²SCAN+U+rVV10+SOC single point with band energies (22 atoms, 24 k-points, bands at 12 k-points): 64 s on 16 vCPUs (Intel Xeon).", "Together these used 3.2 vCPU-hours."]}}